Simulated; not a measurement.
{"series": "Al0.67Sc0.33N with 1 X on cation sites, in a cell of 48 formula units, stress-free", "what_changes": "the element X", "about": "These values are gathered from the members' own records, and the series may have further members that aren't given here. A pair of members is compared in the methods that have both. The methods disagree on it if two put it in opposite orders, each by more than any stated margin, and it's otherwise too close to tell if one is within that margin. Signs are counted likewise. A percentage is null where the mean size is within the margin. Agreement between methods doesn't show that they're right.", "quantities": [{"quantity": "the rock salt phase's energy over the wurtzite phase's, in meV per formula unit", "methods_and_checks": ["DFT, from structures that the learned potential PET-MAD proposed. Each semilocal functional has its own relaxations, and any other method is a single point on those of r²SCAN+rVV10. Rock salt's cations are always quasi-random. The nearest checks against measurements follow, for r²SCAN+rVV10. The dopant's share past which rock salt is lower than wurtzite, against where it first appears in films: 33% off on 4 values (mark 25%). This missed our marks. It's 49% against 35 to 40% in AlScN, 37% against 58% in ZnMgO, and 19% against 30% in AlCrN."], "members": [{"member": "B", "r²SCAN+rVV10": 111.9, "r²SCAN": 155.2, "PBEsol": 38.8, "LDA": 17.0, "HSE06": 119.3}, {"member": "Y", "r²SCAN+rVV10": 112.5, "r²SCAN": 157.6, "PBEsol": 38.6, "LDA": 17.2, "HSE06": 120.3}, {"member": "La", "r²SCAN+rVV10": 158.8, "r²SCAN": 202.6, "PBEsol": 81.1, "LDA": 62.5, "HSE06": 166.3}, {"member": "Lu", "r²SCAN+rVV10": 102.5, "r²SCAN": 148.0, "PBEsol": 29.5, "LDA": 7.1, "HSE06": 112.4}, {"member": "Gd", "r²SCAN+rVV10": 124.7, "r²SCAN": 169.7, "PBEsol": 49.8, "LDA": 28.9, "HSE06": 133.5}, {"member": "In", "r²SCAN+rVV10": 114.5, "r²SCAN": 160.2, "PBEsol": 42.3, "LDA": 19.9, "HSE06": 124.4}], "agreement": {"margin": 2.0, "all methods": {"on_each_member's_sign": {"agree": 6, "disagree": 0}, "on_each_pair's_order": {"agree": 13, "disagree": 0, "too_close_to_tell": 2}}, "r²SCAN against r²SCAN+rVV10": {"on_each_member's_sign": {"agree": 6, "disagree": 0}, "on_each_pair's_order": {"agree": 13, "disagree": 0, "too_close_to_tell": 2}, "mean_difference": 44.7, "mean_absolute_difference_as_percent_of_the_mean_size": 37.0, "mean_absolute_difference_in_changes_between_members_as_percent_of_their_mean_size": 5.3}, "PBEsol against r²SCAN+rVV10": {"on_each_member's_sign": {"agree": 6, "disagree": 0}, "on_each_pair's_order": {"agree": 13, "disagree": 0, "too_close_to_tell": 2}, "mean_difference": -74.1, "mean_absolute_difference_as_percent_of_the_mean_size": 61.4, "mean_absolute_difference_in_changes_between_members_as_percent_of_their_mean_size": 10.6}, "LDA against r²SCAN+rVV10": {"on_each_member's_sign": {"agree": 6, "disagree": 0}, "on_each_pair's_order": {"agree": 13, "disagree": 0, "too_close_to_tell": 2}, "mean_difference": -95.4, "mean_absolute_difference_as_percent_of_the_mean_size": 78.9, "mean_absolute_difference_in_changes_between_members_as_percent_of_their_mean_size": 3.5}, "HSE06 against r²SCAN+rVV10": {"on_each_member's_sign": {"agree": 6, "disagree": 0}, "on_each_pair's_order": {"agree": 13, "disagree": 0, "too_close_to_tell": 2}, "mean_difference": 8.55, "mean_absolute_difference_as_percent_of_the_mean_size": 7.1, "mean_absolute_difference_in_changes_between_members_as_percent_of_their_mean_size": 6.4}}}, {"quantity": "the wurtzite phase's gap, in eV", "methods_and_checks": ["DFT, from structures that the learned potential PET-MAD proposed. Each semilocal functional has its own relaxations, and any other method is a single point on those of r²SCAN+rVV10. The gap counts a defect's level. The nearest checks against measurements follow. The HSE06 gap, against AlScN, AlBN, AlYN and ZnMgO films: 12% off on 13 values (mark 10%); the changes are 39% off; 7 of 8 go the right way. This missed our marks."], "members": [{"member": "B", "r²SCAN+rVV10": 3.25, "r²SCAN": 3.27, "PBEsol": 2.84, "LDA": 2.81, "HSE06": 4.1}, {"member": "Y", "r²SCAN+rVV10": 3.72, "r²SCAN": 3.76, "PBEsol": 3.23, "LDA": 3.19, "HSE06": 4.55}, {"member": "La", "r²SCAN+rVV10": 3.58, "r²SCAN": 3.61, "PBEsol": 3.14, "LDA": 3.13, "HSE06": 4.43}, {"member": "Lu", "r²SCAN+rVV10": 3.74, "r²SCAN": 3.78, "PBEsol": 3.24, "LDA": 3.19, "HSE06": 4.59}, {"member": "Gd", "r²SCAN+rVV10": 3.71, "r²SCAN": 3.74, "PBEsol": 3.23, "LDA": 3.2, "HSE06": 4.54}, {"member": "In", "r²SCAN+rVV10": 3.78, "r²SCAN": 3.82, "PBEsol": 3.28, "LDA": 3.23, "HSE06": 4.65}], "agreement": {"margin": 0.03, "all methods": {"on_each_member's_sign": {"agree": 6, "disagree": 0}, "on_each_pair's_order": {"agree": 11, "disagree": 0, "too_close_to_tell": 4}}, "r²SCAN against r²SCAN+rVV10": {"on_each_member's_sign": {"agree": 6, "disagree": 0}, "on_each_pair's_order": {"agree": 12, "disagree": 0, "too_close_to_tell": 3}, "mean_difference": 0.0333, "mean_absolute_difference_as_percent_of_the_mean_size": 0.9, "mean_absolute_difference_in_changes_between_members_as_percent_of_their_mean_size": 4.5}, "PBEsol against r²SCAN+rVV10": {"on_each_member's_sign": {"agree": 6, "disagree": 0}, "on_each_pair's_order": {"agree": 12, "disagree": 0, "too_close_to_tell": 3}, "mean_difference": -0.47, "mean_absolute_difference_as_percent_of_the_mean_size": 12.9, "mean_absolute_difference_in_changes_between_members_as_percent_of_their_mean_size": 20.4}, "LDA against r²SCAN+rVV10": {"on_each_member's_sign": {"agree": 6, "disagree": 0}, "on_each_pair's_order": {"agree": 11, "disagree": 0, "too_close_to_tell": 4}, "mean_difference": -0.505, "mean_absolute_difference_as_percent_of_the_mean_size": 13.9, "mean_absolute_difference_in_changes_between_members_as_percent_of_their_mean_size": 27.7}, "HSE06 against r²SCAN+rVV10": {"on_each_member's_sign": {"agree": 6, "disagree": 0}, "on_each_pair's_order": {"agree": 12, "disagree": 0, "too_close_to_tell": 3}, "mean_difference": 0.847, "mean_absolute_difference_as_percent_of_the_mean_size": 23.3, "mean_absolute_difference_in_changes_between_members_as_percent_of_their_mean_size": 8.3}}}, {"quantity": "the barrier to uniform reversal by the layered hexagonal structure, in meV per formula unit", "methods_and_checks": ["DFT, from structures that the learned potential PET-MAD proposed. Each semilocal functional has its own relaxations, and any other method is a single point on those of r²SCAN+rVV10. A barrier is its top over the starting state, so it leaves out the larger climb from any lower structure on the way. Barriers have no measured values. The nearest checks against measurements follow, for r²SCAN+rVV10. The steepest slope of a uniform reversal's energy against its polarisation, in stress-free cells, against alloy films' coercive fields: 4.0 times as large on 9 values (mark 50%). This missed our marks. In clamped AlScN it's 6 times. Films switch by nuclei and moving walls. That slope's relative changes, against those of coercive fields: the changes are 39% off; 12 of 14 go the right way. This met our marks."], "members": [{"member": "B", "r²SCAN+rVV10": 95.3, "r²SCAN": 104.5, "PBEsol": 65.5, "LDA": 58.8, "HSE06": 94.2}, {"member": "Y", "r²SCAN+rVV10": 84.9, "r²SCAN": 93.8, "PBEsol": 56.6, "LDA": 50.9, "HSE06": 83.3}, {"member": "La", "r²SCAN+rVV10": 107.5, "r²SCAN": 116.1, "PBEsol": 76.4, "LDA": 71.9, "HSE06": 105.2}, {"member": "Lu", "r²SCAN+rVV10": 80.2, "r²SCAN": 89.3, "PBEsol": 52.5, "LDA": 46.3, "HSE06": 79.7}, {"member": "Gd", "r²SCAN+rVV10": 89.8, "r²SCAN": 98.7, "PBEsol": 61.0, "LDA": 55.5, "HSE06": 88.7}, {"member": "In", "r²SCAN+rVV10": 85.8, "r²SCAN": 95.1, "PBEsol": 58.2, "LDA": 51.9, "HSE06": 85.3}], "agreement": {"margin": 2.0, "all methods": {"on_each_member's_sign": {"agree": 6, "disagree": 0}, "on_each_pair's_order": {"agree": 14, "disagree": 0, "too_close_to_tell": 1}}, "r²SCAN against r²SCAN+rVV10": {"on_each_member's_sign": {"agree": 6, "disagree": 0}, "on_each_pair's_order": {"agree": 14, "disagree": 0, "too_close_to_tell": 1}, "mean_difference": 9.0, "mean_absolute_difference_as_percent_of_the_mean_size": 9.9, "mean_absolute_difference_in_changes_between_members_as_percent_of_their_mean_size": 2.7}, "PBEsol against r²SCAN+rVV10": {"on_each_member's_sign": {"agree": 6, "disagree": 0}, "on_each_pair's_order": {"agree": 14, "disagree": 0, "too_close_to_tell": 1}, "mean_difference": -28.9, "mean_absolute_difference_as_percent_of_the_mean_size": 31.9, "mean_absolute_difference_in_changes_between_members_as_percent_of_their_mean_size": 14.2}, "LDA against r²SCAN+rVV10": {"on_each_member's_sign": {"agree": 6, "disagree": 0}, "on_each_pair's_order": {"agree": 14, "disagree": 0, "too_close_to_tell": 1}, "mean_difference": -34.7, "mean_absolute_difference_as_percent_of_the_mean_size": 38.3, "mean_absolute_difference_in_changes_between_members_as_percent_of_their_mean_size": 10.7}, "HSE06 against r²SCAN+rVV10": {"on_each_member's_sign": {"agree": 6, "disagree": 0}, "on_each_pair's_order": {"agree": 14, "disagree": 0, "too_close_to_tell": 1}, "mean_difference": -1.18, "mean_absolute_difference_as_percent_of_the_mean_size": 1.3, "mean_absolute_difference_in_changes_between_members_as_percent_of_their_mean_size": 7.2}}}, {"quantity": "the barrier on the lowest free path found, in meV per formula unit", "methods_and_checks": ["DFT, from structures that the learned potential PET-MAD proposed. Each semilocal functional has its own relaxations, and any other method is a single point on those of r²SCAN+rVV10. A barrier is its top over the starting state, so it leaves out the larger climb from any lower structure on the way. On a free path the rows of atoms needn't reverse in step, so its barrier depends on the cell's size. The main method is r²SCAN+rVV10. The other methods have only the saddle that is highest in the main one. Barriers have no measured values. The nearest checks against measurements follow, for r²SCAN+rVV10. The steepest slope of a uniform reversal's energy against its polarisation, in stress-free cells, against alloy films' coercive fields: 4.0 times as large on 9 values (mark 50%). This missed our marks. In clamped AlScN it's 6 times. Films switch by nuclei and moving walls. That slope's relative changes, against those of coercive fields: the changes are 39% off; 12 of 14 go the right way. This met our marks."], "members": [{"member": "B", "r²SCAN+rVV10": 55.1, "r²SCAN": 53.4, "PBEsol": 51.8, "LDA": 52.4, "HSE06": 51.5}, {"member": "Y", "note": "Its own record lists a doubt. In LDA no saddle was found near the free path's top, so it has no value there.", "r²SCAN+rVV10": 64.6, "r²SCAN": 61.4, "HSE06": 59.6}, {"member": "La", "r²SCAN+rVV10": 72.7, "r²SCAN": 68.5, "PBEsol": 69.4, "LDA": 73.2, "HSE06": 66.7}, {"member": "Lu", "note": "Its own record lists a doubt. In LDA no saddle was found near the free path's top, so it has no value there.", "r²SCAN+rVV10": 64.8, "r²SCAN": 61.9, "HSE06": 60.2}, {"member": "Gd", "r²SCAN+rVV10": 66.3, "r²SCAN": 63.0, "PBEsol": 63.5, "HSE06": 61.2}, {"member": "In", "note": "Its own record lists a doubt. In LDA no saddle was found near the free path's top, so it has no value there.", "r²SCAN+rVV10": 68.8, "r²SCAN": 67.3, "HSE06": 66.3}]}, {"quantity": "the polarisation that reverses by the layered hexagonal structure, in μC/cm²", "methods_and_checks": ["DFT, from structures that the learned potential PET-MAD proposed. Each semilocal functional has its own relaxations, and any other method is a single point on those of r²SCAN+rVV10. The nearest checks against measurements follow, for r²SCAN+rVV10. The polarisation, against the remanent one of AlScN, AlBN, AlYN, AlGdN, GaScN and ZnMgO films: 7% off on 15 values (mark 10%); the changes are 37% off; 6 of 6 go the right way. This met our marks."], "members": [{"member": "B", "r²SCAN+rVV10": 109.6, "r²SCAN": 110.4, "PBEsol": 107.5, "LDA": 107.6}, {"member": "Y", "r²SCAN+rVV10": 108.7, "r²SCAN": 109.5, "PBEsol": 106.5, "LDA": 106.7}, {"member": "La", "r²SCAN+rVV10": 109.4, "r²SCAN": 110.0, "PBEsol": 107.5, "LDA": 107.9}, {"member": "Lu", "r²SCAN+rVV10": 108.8, "r²SCAN": 109.7, "PBEsol": 106.6, "LDA": 106.6}, {"member": "Gd", "r²SCAN+rVV10": 109.0, "r²SCAN": 109.8, "PBEsol": 106.9, "LDA": 107.1}, {"member": "In", "r²SCAN+rVV10": 110.7, "r²SCAN": 111.5, "PBEsol": 109.1, "LDA": 109.4}], "agreement": {"margin": 0.3, "all methods": {"on_each_member's_sign": {"agree": 6, "disagree": 0}, "on_each_pair's_order": {"agree": 9, "disagree": 0, "too_close_to_tell": 6}}, "r²SCAN against r²SCAN+rVV10": {"on_each_member's_sign": {"agree": 6, "disagree": 0}, "on_each_pair's_order": {"agree": 9, "disagree": 0, "too_close_to_tell": 6}, "mean_difference": 0.783, "mean_absolute_difference_as_percent_of_the_mean_size": 0.7, "mean_absolute_difference_in_changes_between_members_as_percent_of_their_mean_size": 11.7}, "PBEsol against r²SCAN+rVV10": {"on_each_member's_sign": {"agree": 6, "disagree": 0}, "on_each_pair's_order": {"agree": 11, "disagree": 0, "too_close_to_tell": 4}, "mean_difference": -2.02, "mean_absolute_difference_as_percent_of_the_mean_size": 1.8, "mean_absolute_difference_in_changes_between_members_as_percent_of_their_mean_size": 30.5}, "LDA against r²SCAN+rVV10": {"on_each_member's_sign": {"agree": 6, "disagree": 0}, "on_each_pair's_order": {"agree": 11, "disagree": 0, "too_close_to_tell": 4}, "mean_difference": -1.82, "mean_absolute_difference_as_percent_of_the_mean_size": 1.7, "mean_absolute_difference_in_changes_between_members_as_percent_of_their_mean_size": 47.7}}}]}